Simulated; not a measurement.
{"formula": "TlGdBeF6", "space_group": "P2_1/m", "property": "relaxed structure and formation energy", "method": {"name": "r²SCAN", "program": "our DFT code", "known_error": "On oxides and halides in our tests, it missed measured formation enthalpies by 0.07 eV per atom and volumes by 1% on average. Its competing phases and elements may have used any of our builds. Put on one zero, their energies agreed within 0.13 meV per atom in nine of ten, but about one magnetic run in fifty ended in another state."}, "notes": ["A learned potential took the relaxation's first steps, and DFT finished it. No distortion of lower symmetry was looked for, except any that an order of spins or orbitals brings, so the crystal may be unstable against one.", "The values with spin–orbit coupling rest on a further run, with no atom moved and the spins started along c. All the others leave it out. In our tests on six compounds, our DFT code and VASP differed by 0.01 eV per atom on average in the coupling's effect on the formation energy.", "The hull is built from a list of measured and predicted phases of these elements, in the same method. Most of those were relaxed by a learned potential and then loosely by DFT, which in a few left the potential's cell as it was.", "Without spin–orbit coupling, which lowers free atoms of Tl, Pb, Bi and Po, the cohesive energy is too high.", "A label such as F1 counts that element's sites, in the structure's order.", "Our list of phases has no other structure of this formula, so none was compared.", "Without spin–orbit coupling, the gap in r²SCAN of a halide of Tl or Pb is typically about 10% too narrow.", "With spin–orbit coupling a gap in r²SCAN is usually too narrow, so it needn't be nearer the real one than the gap without.", "r²SCAN can choose the wrong magnetic order, or give one to a crystal that really has none."], "caution": "Some of these results are doubtful; see the notes after them.", "structure": {"cell": {"a": 6.475, "b": 5.938, "c": 7.253, "beta": 113.57}, "sites": [["Tl", "2e", 0.0778, 0.25, 0.2063], ["Gd", "2e", 0.389, 0.25, 0.8159], ["Be", "2e", 0.7682, 0.25, 0.5347], ["F", "2e", 0.5706, 0.25, 0.6004], ["F", "2e", 0.9932, 0.25, 0.7262], ["F", "4f", 0.2399, 0.5399, 0.5951], ["F", "4f", 0.3175, 0.5024, 0.0281]], "relaxed_in": "r²SCAN", "before_relaxation": {"source": "a guess, made by putting other elements into another crystal's structure, and relaxing or resizing it with learned potentials", "space_group": "P2_1/m", "cell": {"a": 6.495, "b": 5.886, "c": 7.298, "beta": 113.85}, "sites": [["Tl", "2e", 0.0819, 0.25, 0.2066], ["Gd", "2e", 0.3885, 0.25, 0.8162], ["Be", "2e", 0.7691, 0.25, 0.5365], ["F", "2e", 0.5721, 0.25, 0.6023], ["F", "2e", 0.9942, 0.25, 0.7282], ["F", "4f", 0.2392, 0.5385, 0.5934], ["F", "4f", 0.3171, 0.5028, 0.028]]}}, "values": {"formation_energy_eV_per_atom": -3.588, "energy_above_hull_meV_per_atom": 0, "cohesive_energy_eV_per_atom": 5.27, "band_gap_eV": 5.41, "gap_is_direct": false, "least_direct_gap_eV": 5.47, "density_g_per_cm3": 6.3, "volume_Å3_per_atom": 14.2, "magnetic_order": "ferromagnetic", "kind_of_order_is_decided_in_this_method": false, "net_moment_μB_per_formula_unit": 7.0, "formation_energy_with_spin_orbit_eV_per_atom": -3.565, "band_gap_with_spin_orbit_eV": 5.26, "dimensions_of_bonding": 3, "is_polar": false, "nearest_neighbours_Å": {"Be–F": 1.53, "Gd–F": 2.29, "Tl–F": 2.82}, "neighbours": {"Tl": "12 F at 2.82 to 3.33 Å [2 more F at 3.66 Å]", "Gd": "8 F at 2.29 to 2.38 Å", "Be": "4 F (1 at 1.53, 2 at 1.55 and 1 at 1.56 Å) [BeF₄ tetrahedron]", "F1": "1 Be at 1.53 Å, 1 Gd at 2.30 Å and 1 Tl at 3.33 Å", "F2": "1 Be at 1.56 Å, 1 Gd at 2.38 Å and 3 Tl (2 at 3.07 and 1 at 3.30 Å)", "F3": "1 Be at 1.55 Å, 1 Gd at 2.29 Å and 2 Tl at 3.11 and 3.20 Å", "F4": "2 Gd at 2.31 and 2.32 Å (113° apart) and 2 Tl at 2.82 and 2.85 Å"}, "shortest_distances_of_other_pairs_Å": {"Tl–Be": 3.44, "Gd–Be": 3.71, "Gd–Gd": 3.87}, "lowest_mixture_of_other_formulas": [{"formula": "TlBeF3", "space_group": "Pnma", "share_of_atoms": 0.556, "formation_energy_eV_per_atom": -2.912, "structure_is_from": "Alexandria"}, {"formula": "GdF3", "space_group": "Pnma", "share_of_atoms": 0.444, "formation_energy_eV_per_atom": -4.412, "structure_is_by_analogy": true}], "energy_above_that_mixture_meV_per_atom": -10}, "notes_on_the_results": {"notes": ["The lowest orders that were compared lie within 1 meV per magnetic atom of each other, so in this method the crystal would order only below about 10 K, if at all, unless other pairs of spins couple more strongly.", "Through its 12 F, Tl shares faces with 2 Tl and 4 Gd, edges with 2 Tl, 1 Gd and 3 Be, and corners with 2 Tl, 2 Gd and 2 Be. Through its 8 F, Gd shares faces with 4 Tl, edges with 1 Tl and 2 Gd, and corners with 2 Tl and 4 Be. Through its 4 F, Be shares edges with 3 Tl, and corners with 2 Tl and 4 Gd.", "The formation energy is relative to hcp Tl, ferromagnetic hcp Gd, hcp Be and F₂ molecules.", "The relaxed crystal is itself among the listed phases, one built by analogy with a form of KYBeF₆.", "The magnetic order is undecided, since the lowest states are too close to rank with confidence.", "The band gap runs from the top of the valence bands at the zone-boundary point k = (0.5, 0.5, −0.5) in the majority spin to the bottom of the conduction bands at the zone-boundary point k = (0.5, 0, −0.5) in the other. The least direct gap within one spin lies at a point near k = (0.5, 0.45, −0.44). Here k is in the reciprocal axes of the conventional cell."]}, "run_times": {"relaxation_and_ground_state": ["The learned potential PET-OMat, first guess at the structure, which DFT may not use (18 atoms): 10 s on 4 vCPUs (AMD EPYC).", "Our DFT code, r²SCAN single point, 7 runs (18 atoms, spin-polarised): from 20 s to 36 s (both of those: 36 k-points, light settings) on 4 vCPUs (Intel Xeon), summing to 3.3 min.", "Our DFT code, r²SCAN single point, 10 runs (36 atoms, spin-polarised, light settings): from 5 s to 27 s (both of those: 18 k-points) on 16 vCPUs, summing to 2.2 min.", "Our DFT code, r²SCAN relaxation, 3 runs (18 atoms, spin-polarised): from 18 s (36 k-points, 7 steps) to 31 s (150 k-points, 2 steps) on 16 vCPUs (Intel Xeon), summing to 80 s.", "Our DFT code, r²SCAN single point with band energies, 4 runs (18 atoms, spin-polarised): from 6 s (24 k-points, bands at 20 k-points) to 28 s (150 k-points, bands at 44 k-points) on 16 vCPUs, summing to 64 s.", "Our DFT code, r²SCAN+SOC single point with band energies, 2 runs (18 atoms, 24 k-points): 13 s (with a search for the band edges over many further k-points) and 37 s (bands at 20 k-points) on 16 vCPUs.", "Together these used 1.7 vCPU-hours."]}}